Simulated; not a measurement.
{"step": "cyclo[CH(SiH)CHCHCHCH]* → (Cp)* + SiH*", "abbreviations": {"Cp": "cyclopentadienyl, C5H5"}, "face": "CoSi(100)", "about": "Part of a network of reactions for the thermal atomic layer deposition of CoSi on itself. The slab was cut from the crystal at rev-vdW-DF2's lattice (a = 4.419 Å), and is 7.5 Å thick, with its lowest 50% of atoms held and Co and Si outermost. In rev-vdW-DF2 it had the lowest surface energy, by only 1 to 3%, of 29 endings of 6 low-index faces that aren't polar, each in its smallest cell, at chemical potentials midway between those of the film's equilibria with its two neighbouring solids. In rev-vdW-DF2's tests of this slab with Cl, CO and an adatom, a finer k-mesh than the energies' moved an energy of adsorption by up to 0.008 eV (0.5%), a wider cell (where the site was the same) by 0.005 eV (0.3%), and more held layers by 0.01 eV (0.7%), where the percentages are of those energies' mean size. The clean slab has no moment in rev-vdW-DF2, but r²SCAN+rVV10 has a magnetic state that is 20 meV an atom lower, which isn't used.", "method": "Plane-wave PAW DFT in our DFT code. rev-vdW-DF2 made the structures and vibrations, from starts that learned potentials proposed, and r²SCAN+rVV10, optB88-vdW and RPBE are single points on those structures. optB88-vdW is close kin to rev-vdW-DF2, so their agreement shows little, and RPBE has no dispersion, so it binds large fragments too weakly. A star marks what is adsorbed. Each fragment is alone in its cell on a clean face, where a film that grows is crowded and rough. Energies are electronic, with no zero-point energy unless they say so. The slab is Co48Si48, with its lowest 48 atoms held, in a cell of 1.17 nm² by 25 Å, with a dipole correction. Its k-mesh is 2×2 shifted for structures and 3×3 for energies, which are extrapolated from a Gaussian smearing of 0.2 eV. Each energy had a search for lower electronic states. rev-vdW-DF2's also tested for a magnet, and the other methods have spin only where it found one. Wavenumbers are with the slab held still, so by the reduced mass the stretch of a bond to one of its atoms is too low, by up to about half where that atom is much the lighter. Reactants and products are each at their lowest found, and apart, from runs that aren't among those timed here. Atoms count as bonded within 1.22 times the sum of their covalent radii plus 0.1 Å, and hollows of different stacking aren't told apart.", "search": "The learned potential PET-MAD began 18 scans and 40 guesses with the bonds half made, and refined the lowest, which it also tried at 24 other places. Another learned potential climbed from 32 copies of the lowest tops. DFT tried 5 of the lowest paths, and a lower one may exist. Moves between sites and conformers are taken to be faster than the step. One calculator jumped between all these structures, which is the likely cause of any warning on its trajectory's energy.", "known_errors": ["Against 15 barriers of small molecules on Ru, Rh, Ir and NiAl, derived from measurements (three are those of functionals that match molecular beams, one of them RPBE), the mean absolute error was 0.41 eV (46% of the mean size) in rev-vdW-DF2, 0.50 (55%) in r²SCAN+rVV10, 0.35 (39%) in optB88-vdW and 0.16 (18%) in RPBE. On average rev-vdW-DF2 put the 7 from the gas 0.56 eV (77%) too low, the 5 splittings on the surface 0.29 eV (31%) too low and the 3 recombinations 0.28 eV (22%) too high. In rev-vdW-DF2, 29 differences between them of over 0.2 eV (0.87 on average) were 58% off, and 86% had the right sign. So rev-vdW-DF2 missed our pass mark (0.2 eV and 25%, with differences under 50% off and 85% right in sign). RPBE met it. Trends between faces are barely tested. No measured case had a halogen, a precursor or a large ligand, or was on Mo or a silicide.", "A random 162 steps were searched again on PET-MAD alone, about three times as hard and from another seed. In rev-vdW-DF2 its top was over 0.1 eV lower (about 14% of a typical barrier) in 24, and that much higher in 11. Only 10 of the lower ones were converged saddles that lead to the products, and those were at most 0.5 eV lower.", "As a test of the program alone, VASP made r²SCAN+rVV10 single points on the same structures for 1099 steps of smaller fragments without spin. Its barriers differed from our DFT code's by a mean 0.004 eV (0.6% of their mean size), and by at most 0.03."], "outcome": "The top is a saddle that was converged on DFT's forces, with a negative curvature along its mode. DFT relaxations from its two sides gave the structures before and after it. Those could stop at 0.05 eV/Å, so either may be a shelf and no true minimum.", "top_above_the_reactants_eV": {"rev-vdW-DF2": 0.78, "r²SCAN+rVV10": 0.86, "optB88-vdW": 0.69, "RPBE": 0.63, "range": "0.23 eV, 31% of their mean size (0.17 eV without RPBE)"}, "reaction_energy_eV": {"rev-vdW-DF2": 0.38, "r²SCAN+rVV10": 0.47, "optB88-vdW": 0.27, "RPBE": 0.18, "range": "0.29 eV, 89% of their mean size (0.20 eV without RPBE)", "signs": "agree"}, "rates": {"about": "By transition-state theory, at kT/h over the highest in free energy of the top and the two sides, with no tunnelling, diffusion or count of equivalent paths. Where two fragments meet, a constant is per site, and is to be multiplied by both coverages. The adsorbate's atoms vibrate harmonically on a rigid slab, with imaginary modes and those under 50 cm⁻¹ raised to that, which understates the entropy of what is loosely bound.", "°C": [200, 300, 400], "forward": {"rev-vdW-DF2_zero_point_change_to_the_top_eV": -0.04, "rev-vdW-DF2_prefactor_over_the_top_at_300_°C_per_s": "5.3e+13", "log10_rate_constant_per_s": {"rev-vdW-DF2": [5.7, 7.2, 8.3], "r²SCAN+rVV10": [4.9, 6.5, 7.7], "optB88-vdW": [6.7, 8.0, 8.9], "RPBE": [7.3, 8.5, 9.4], "range": [2.4, 2.0, 1.7], "range_without_RPBE": [1.8, 1.5, 1.2]}}, "backward": {"rev-vdW-DF2_zero_point_change_to_the_top_eV": 0.01, "rev-vdW-DF2_prefactor_over_the_top_at_300_°C_per_s": "1.6e+12", "log10_rate_constant_per_s": {"rev-vdW-DF2": [7.9, 8.6, 9.2], "r²SCAN+rVV10": [8.0, 8.8, 9.3], "optB88-vdW": [7.6, 8.4, 9.0], "RPBE": [7.3, 8.1, 8.7], "range": [0.7, 0.7, 0.6], "range_without_RPBE": [0.4, 0.4, 0.3]}}}, "in_rev-vdW-DF2": {"apart": {"cyclo[CH(SiH)CHCHCHCH]*": "Si to 2 Co and 3 Si; H to 1 Co; C to 1 Co (×3); C to 1 Si", "(Cp)*": "C to 1 Si; C to 1 Co (×2)", "SiH*": "Si to 2 Co and 2 Si; H to 1 Co"}, "along_the_path": {"before": {"eV_against_the_top_on_the_structures_mesh": -0.37, "parting_Si1–C3_Å": 1.97, "bonded": "Si to 2 Co and 2 Si; C to 1 Co (×2)"}, "top": {"eV_against_the_top_on_the_structures_mesh": 0.0, "parting_Si1–C3_Å": 2.43, "bonded": "Si to 2 Co and 2 Si; C to 1 Si; C to 1 Co (×2)"}, "after": {"eV_against_the_top_on_the_structures_mesh": -0.2, "parting_Si1–C3_Å": 3.4, "bonded": "Si to 3 Co and 1 Si; C to 1 Si; C to 1 Co (×2)"}}, "at_the_top": {"bonds_to_the_slab_Å": {"Si1–Co(s)": [2.22, 2.31], "Si1–Si(s)": [2.52, 2.86], "C7–Si(s)": [2.09], "C9–Co(s)": [2.08], "C11–Co(s)": [2.18]}, "own_bonds_Å": {"Si1–H2": 1.51, "Si1–C3": 2.43, "C3–C5": 1.4, "C5–C7": 1.43, "C7–C9": 1.5, "C3–C11": 1.48, "C9–C11": 1.43}, "bader_charge_e": -0.25, "bader_charges_e": {"Si1": 0.95, "C3": -0.19, "C5": -0.01, "C7": -0.4, "C9": -0.13, "C11": -0.12}, "work_function_eV": {"clean": 4.79, "with_it": 4.23}, "d_band_centre_of_the_bonded_atoms_when_clean_eV": -1.15, "largest_move_of_a_slab_atom_Å": 0.13, "wavenumbers_cm-1": "219i 104 111 134 185 201 261 292 321 447 562 586 656 715 739 775 789 805 871 890 925 949 1014 1038 1056 1221 1260 1307 1355 1403 2031 3039 3071 3087 3100 3119", "structure_Å": "Si1 0.00 0.00 1.35; H2 0.61 -0.78 2.49; C3 0.27 2.04 2.65; H4 0.38 1.23 3.37; C5 -0.85 2.88 2.65; H6 -1.86 2.58 2.95; C7 -0.51 4.18 2.15; H8 -1.01 5.06 2.57; C9 0.97 4.16 1.92; H10 1.58 5.05 2.05; C11 1.42 2.83 2.17; H12 2.45 2.59 2.46; Co(s) 0.80 -0.29 -0.80; Si(s) -0.28 1.95 -0.72; Si(s) -0.82 -1.95 -0.01; Co(s) -1.72 0.25 -0.04; Si(s) -0.80 4.38 0.10; Co(s) 1.40 3.36 0.05"}}, "run_times": ["a search for a fragment's poses with the learned potential PET-MAD (108 atoms): 967 s on 16 vCPUs (AMD EPYC).", "a search for a step's saddles with the learned potential PET-MAD (108 atoms): 2,004 s on 16 vCPUs (AMD EPYC).", "rev-vdW-DF2 search for a saddle and its ends in our DFT code, with the learned potential PET-MAD choosing the steps, 2 runs (108 atoms): 703 to 2,170 s each on 16 vCPUs (AMD EPYC).", "rev-vdW-DF2 relaxation of a slab in our DFT code (96 atoms): 26 s on 16 vCPUs (AMD EPYC).", "rev-vdW-DF2 single point on a slab in our DFT code, with a search for lower electronic states, 3 runs (96 to 108 atoms): 18 to 620 s each on 16 vCPUs (AMD EPYC).", "r²SCAN+rVV10 single point on a slab in our DFT code, with a search for lower electronic states, 2 runs (96 to 108 atoms): 173 to 197 s each on 16 vCPUs (AMD EPYC).", "optB88-vdW single point on a slab in our DFT code, with a search for lower electronic states, 2 runs (96 to 108 atoms): 42 to 81 s each on 16 vCPUs (AMD EPYC).", "RPBE single point on a slab in our DFT code, with a search for lower electronic states, 2 runs (96 to 108 atoms): 36 to 69 s each on 16 vCPUs (AMD EPYC).", "searches for saddles and their ends with a learned potential, and not DFT (108 atoms): 43 s on one shared H100.", "rev-vdW-DF2 force constants of an adsorbate by finite differences in our DFT code, 2 runs (108 atoms): 791 to 908 s each on 16 vCPUs (AMD EPYC)."]}